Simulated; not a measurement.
{"formula": "SrPt2Ga5", "space_group": "Immm", "property": "orbital make-up of the electronic states", "method": {"name": "r²SCAN, with Löwdin's projections of the states", "program": "our DFT code", "known_error": "In our tests on 61 crystals, our DFT code and VASP agreed within 0.05 eV on a centre and 1 point on a share nine times in ten, but another choice of orbitals often changes a share by 10 to 60% of itself, and typically moves a centre by 0.1 eV, or by 0.3 for an early metal's d and 0.7 for a metal's p."}, "notes": ["Our DFT code projects the states on free atoms' orbitals, made orthogonal by Löwdin's method, and our own script averages over energy, so counts and shares are approximate.", "A shell's centre is the mean energy of the middle 80% of its filled states, over all its element's atoms, and its marks are the means around their 10% and 90% points. Its count includes its share of the bonds, so a formally empty shell has one too.", "Energies are from the Fermi level, and states are counted down to −12 eV, or −17 for Ga 4s and Ga 4p. A shell may have gaps between its marks, so its centre is a mean and needn't be a level. Weight in a distant band can pull a mark far out, and the centre too.", "Densities of states are of both spins, and are converged to about 5%, except beside narrow peaks and in dips. Those at the Fermi level are averaged over about 0.1 eV, so beside a steep edge they take in its tail.", "The rest of the states lies in shells that aren't named, such as most elements' outer s, or in no orbital, as between the atoms. Most metals' empty p shells aren't projected on, so their neighbours' counts and shares take in part of that weight.", "The empty d shell of Sr is projected on for the shares, and not for the counts.", "The d shell of Sr is wide enough to take in part of the neighbours' states, so its weight at the Fermi level can be too high.", "These states are calculated without spin–orbit coupling, which would split Pt 5d."], "values": {"filled_shells": {"Pt 5d": {"electrons_per_atom": 9.0, "centre_eV": -4.03, "lower_mark_eV": -5.8, "upper_mark_eV": -2.1}, "Ga 4s": {"electrons_per_atom": 1.1, "centre_eV": -6.57, "lower_mark_eV": -10.0, "upper_mark_eV": -1.8}, "Ga 4p": {"electrons_per_atom": 2.2, "centre_eV": -3.74, "lower_mark_eV": -8.5, "upper_mark_eV": -0.6}}, "states_at_the_fermi_level_per_eV_per_atom": 0.26, "mean_states_per_eV_per_atom_in_ranges_from_the_fermi_level": {"−1.5 to 0 eV": 0.39, "−0.3 to 0 eV": 0.3, "0 to 0.3 eV": 0.22, "0 to 1.5 eV": 0.27}, "shares_at_the_fermi_level_percent": {"Ga 4p": 55, "Pt 5d": 18, "Ga 4s": 10, "Sr 4d": 9, "the rest": 7}, "states_at_the_fermi_level_per_eV_per_atom_of_its_element": {"Sr 4d": 0.19, "Pt 5d": 0.18, "Ga 4s": 0.042, "Ga 4p": 0.23}}, "structure": {"cell": {"a": 4.124, "b": 7.266, "c": 10.103}, "sites": [["Sr", "2a", 0, 0, 0], ["Pt", "4j", 0.5, 0, 0.2625], ["Ga", "2d", 0.5, 0, 0.5], ["Ga", "8l", 0, 0.1933, 0.3513]], "relaxed_in": "r²SCAN", "starting_structure": "a calculated one from the Open Quantum Materials Database"}, "ground_state": {"method": "r²SCAN", "program": "our DFT code", "energy_above_hull_meV_per_atom": 25, "magnetic_order": "none"}, "notes_on_the_results": {"notes": ["Within 1.5 eV of the Fermi level the density of states, per eV and atom and averaged over about 0.1 eV, is highest (0.48) at the lower end of that range. Within 1.5 eV of the Fermi level it is lowest (0.22) at +0.20 eV."]}, "run_times": {"this_property": ["Our DFT code, r²SCAN single point with density of states, 2 runs (8 atoms, 10×10×10 k-mesh, 18×18×18 k-mesh for the density of states): 47 to 63 s each on 16 vCPUs (AMD EPYC).", "Of these, the runs added for the analysis of the shells (methods run: r²SCAN) used 17 vCPU-minutes.", "Of these, the runs added for the analysis of the Fermi level (methods run: r²SCAN) used 13 vCPU-minutes.", "A calculation may also rest on runs that weren't added for it."]}}